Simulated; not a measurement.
{"formula": "TlBC4N4", "space_group": "I4_1/a", "property": "Bader charges", "method": {"name": "r²SCAN, with Bader's analysis of the density", "program": "our DFT code", "known_error": "In our tests on over 100 crystals, our DFT code's and VASP's mean charges of an element differed by 0.01 e in the median, and by about 0.3 e at most, in perchlorates, where our DFT code's match a calculation with all the electrons."}, "notes": ["A Bader charge is not an oxidation state: in a salt it's usually smaller, and in an alloy it also counts how the atoms share the space.", "Our own script averages the atoms' charges, and gives any maximum of the density on a bond between two like atoms of a non-metal or metalloid to those atoms.", "The values leave out spin–orbit coupling.", "The remaining notes are on the crystal's structure and ground state.", "The gap in r²SCAN is typically 20 to 30% too narrow, by our tests.", "With spin–orbit coupling a gap in r²SCAN is usually too narrow, so it needn't be nearer the real one than the gap without."], "values": {"mean_charges_e": {"Tl": 0.88, "B": 2.13, "C": 0.59, "N": -1.35}, "mean_basin_volumes_Å3": {"Tl": 31.3, "B": 1.9, "C": 11.5, "N": 21.5}}, "structure": {"origin_choice": 2, "cell": {"a": 7.032, "c": 14.376}, "sites": [["Tl", "4a", 0, 0.25, 0.125], ["B", "4b", 0, 0.25, 0.625], ["C", "16f", 0.1102, 0.3997, 0.6874], ["N", "16f", 0.1929, 0.0102, 0.2692]], "relaxed_in": "r²SCAN", "starting_structure": "a measured one from the Crystallography Open Database"}, "ground_state": {"method": "r²SCAN", "program": "our DFT code", "energy_above_hull_meV_per_atom": 487, "magnetic_order": "none"}, "notes_on_the_results": {"notes": ["The basins leave out 7% of the cell, where the density is under 0.001 electrons per bohr³."]}, "run_times": {"this_property": ["Our DFT code, r²SCAN single point with Bader charges (20 atoms, 128 k-points): 62 s on 4 vCPUs (Intel Xeon)."]}}